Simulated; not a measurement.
{"title": "A matched pair for the selective deposition of Mo: MoCl₅, with SiMe₃(NMe₂) as the inhibitor, on Mo(110) and on fluorinated SiO₂", "precursor": "MoCl₅ [molybdenum pentachloride]", "inhibitor": "SiMe₃(NMe₂) [(dimethylamino)trimethylsilane]", "co-reactant": "H₂ [hydrogen]", "series": ["Selective deposition: MoCl₅ [molybdenum pentachloride], after SiMe₃(NMe₂) [(dimethylamino)trimethylsilane], on two surfaces. The first is bare Mo(110), and the second is each member in turn"], "method": "Plane-wave PAW DFT, on periodic slabs. Learned potentials quenched any glass and proposed the poses and paths, and r²SCAN+rVV10 refined the lowest, so it gives the structures, bond lengths and charges. The other functionals' energies are single points on those structures, with hybrids only where the slab has a gap. A lower pose or path may exist, and only a few sorts of first reaction were searched. On a layer those were up to three sorts at what is left of the surface, and one attack on the inhibitor.", "known_errors": "Such calculations failed our test of whether they predict a measured selectivity. A kinetic rule, which we fixed beforehand, turned their energies into a call of growth on one surface, on the other, or with no selectivity. It was right for 22 of 50 published cases (44%), where always saying “no selectivity” is right for 25. Of the 25 selective cases it got 6 and had 3 backwards, and it called 9 of the other 25 selective. Where all the functionals agreed it was right for 19 of 38. On 24 further cases it got 11, as does that same guess. This tests the slabs, the energies and that rule together, and says nothing of any one energy's accuracy. The simpler comparisons of rates that are given here weren't tested themselves, and neither they nor the methods' agreement should be read as a forecast of whether or where a film grows. Each surface is one small, ideal patch, which is taken to stay as it is. A rate is that of the most reactive site that was found, however scarce, so a face with few such sites can seem as reactive as one with many. Steps, grain boundaries, dirt, later reactions, the precursor's decomposition in the gas and the growth of nuclei are left out, so a ratio of first steps' rates isn't a film's selectivity. This method's transition states missed our check against measurements: r²SCAN+rVV10 put 18 of 19, mostly of small molecules on silicon and metals, lower against the gas than experiments do, and was off by 0.38 eV on average (76% of their mean size, or 3.7 decades in a rate at 250 °C), and rev-vdW-DF2 by 0.30 eV (59%). A second check judged r²SCAN+rVV10's mean errors by pass marks that we fixed beforehand. Its measurements are mostly of small molecules, and its desorptions mostly of weakly bound ones, near 200 K. The 55 free-energy barriers to desorption from metals were 22% off, mostly too high, which passes, but is no better than guessing one value for all (rev-vdW-DF2 was 30% off, mostly too low, and misses). Without Au and Ag r²SCAN+rVV10's error is 32%, which would miss. The 31 on bare oxides and graphite were 18% off, which passes (rev-vdW-DF2 was 29% off, and misses). The 20 prefactors of desorption were 1.5 decades off, mostly too high, which only just passes, but is no better than guessing one value for all. The 16 free-energy barriers to a first reaction on metals were 26% off, mostly too low, which misses (rev-vdW-DF2 was 26% off, mostly too low, and misses). The 14 free-energy barriers to a layer's decomposition on metals were 51% off, mostly too high, which misses, and is no better than guessing one value for all (rev-vdW-DF2 was 50% off, and misses). The worst was four times too high, in a perfect layer that left its fragments no free site, and 3 more layers gave no value. The 10 chances that a precursor reacts at a collision were 4.2 decades off, too high in 8, which misses, and is no better than guessing one value for all (rev-vdW-DF2 was 4.0 decades off, too high in 8, and misses). About half of those references are our estimates from the dose that saturates a face, whereas the calculation is for its best site. The 12 chances that H₂ or CH₄ reacts at a collision with a metal were 1.6 decades off, too high in 12, which passes (rev-vdW-DF2 was 1.0 decades off, too high in 10, and passes). The 43 full layers' densities were 27% off, which misses. On metals the outcome was right for 42 of 43 molecules that react on heating, and 18 of 27 that leave whole, which misses. Another 5 of its slowest cases hadn't ended. No rate was checked for a precursor of Mo, Ru or Hf, on a native oxide, or for any precursor on a layer. The fluorinated SiO₂ slab isn't in its lowest form. The values here count from the slab as it was prepared, unless they say otherwise.", "definitions": "Energies are electronic ones, in eV, with no zero-point term. A binding energy, a top and a reaction energy count from the surface and the molecule apart, and are negative where they lie lower. A reaction's top is its highest saddle, or what stands in for one, and its products may lie higher still. Its barrier is that top above the whole molecule's bound state, as it's given. No barrier was searched between that state and the gas or a path's start, so the desorption barrier is taken as the binding's size. A reaction's values are those of the site where its path was followed, and its product may lie lower at another. A table of the fastest reaction's rates takes each method's own fastest at each temperature. But on a layer each reaction's way in from the gas was followed too, and gives the top where it's the harder step. A layer's loss counts from the intact layer, with any co-reactant apart. It's that of one of the better-held molecules, so a weaker one may go sooner, and the last ones later. A method that has no value for it is given r²SCAN+rVV10's in the fates. Those and the uptakes are a freshly dosed layer's, before any co-reactant. A star marks what is bound to the surface, and ·H a molecule or ligand that has taken up a hydrogen.", "rates": {"about": "Rates are by transition-state theory, from each named method's energies on r²SCAN+rVV10's structures, with a value for each temperature. The spread is the range of the methods' logarithms. rev-vdW-DF2 and optB88-vdW are close kin, so their agreement shows little. Gases are ideal, with their translation, rigid rotation, symmetry number and spin. Calculated vibrations are r²SCAN+rVV10's harmonic ones, of the whole molecule and of the surface's light atoms that it engages. A small imaginary one counts as real, and any under 50 cm⁻¹ is raised to that. Vibrations from the clean face are r²SCAN+rVV10's harmonic ones for the same sort of state without the inhibitor, so they leave out any entropy that crowding takes. Estimated vibrations come from a rule of ours, which turns a gas's rigid motions into soft vibrations and is fitted to calculated ones, so their prefactors are only typical ones. On 919 calculated states, most of them outside that fit, it misses the free energy's thermal part by 12% on average (about 13-fold in a rate at 280 °C), and by far more with bulky ligands, so it's shifted to match a like calculated state where there is one. Every site is taken to cover 0.2 nm², to match the calculated one, to ignore its neighbours and to trap each molecule that strikes it while it's empty. Desorption follows from that by detailed balance. “At once” marks a constant over kT/h, about 10¹³ s⁻¹, where this theory fails and no spread is given. A reaction's rate is how fast an unreacted site is converted for good, if that were its only reaction. A product can fall back until its by-product leaves, or until a further step uses it up, which is assumed to take a second. Only the time that a site spends unreacted is counted, so a rate can exceed that step's. A reaction with no barrier, whose product lies below the bound molecule, is taken straight from the gas, with no wait as that molecule, so its rate is an upper limit. A layer's group that leaves as a molecule counts as lost only once it's in the gas. An H atom that splits off an arriving molecule on a metal is assumed not to return. The rate includes the wait for a molecule, so it can't exceed the collisions, and methods that all reach that limit may still differ on the barrier. Tunnelling, other conformers and a weakly bound molecule's free gliding are left out, so the spread isn't the whole error. These are single steps on an ideal face, and not rates of growth.", "celsius": [250, 400, 550], "pressures_Pa": {"precursor": 10, "inhibitor": 100, "co-reactant": 100}}, "surfaces": {"Mo(110)": {"is": "bare Mo(110)", "work_function_eV": {"r²SCAN+rVV10": 4.74}}, "fluorinated SiO₂": {"is": "amorphous SiO₂ with 4.1 F per nm²", "note": "This is one patch of 1.5 nm² of one glass, whose sites differ from each other and from other patches'. It has strained small rings, and hollows about 5 Å deep. Its highest filled level lies at its back.", "slab's_band_edges_from_the_vacuum_eV": {"r²SCAN+rVV10": {"highest_filled": -8.84, "lowest_empty": -2.34}, "HSE06-D3(BJ)": {"highest_filled": -9.82, "lowest_empty": -2.16}}}}, "precursor_on_the_clean_surfaces": {"Mo(110)": {"cell": "1.12 nm², 64 atoms before the gas, 3×3 k-points and 510 eV", "doubts": ["Some of these results are doubtful; see the notes after them."], "whole_molecule": {"held_by": "4 bonds between its Mo and the face's Mo and 8 bonds between its Cl and the face's Mo", "shortest_distances_Å": {"its Mo to the face's Mo": 2.58, "its Cl to the face's Mo": 2.41}, "its_most_stretched_bond": "Mo–Cl, by 16%", "bader_charge_of_the_bound_molecule_e": -1.8, "binding_energy_eV": {"r²SCAN+rVV10": -6.78, "rev-vdW-DF2": -6.31, "optB88-vdW": -6.23, "spread": "0.55 eV (8%)"}, "vibrations": "calculated", "desorption": {"log10_prefactor_per_second_at_400_C": 17.4, "log10_rate_constant_per_second": {"r²SCAN+rVV10": [-46.6, -32.3, -23.3], "rev-vdW-DF2": [-42.0, -28.8, -20.4], "optB88-vdW": [-41.3, -28.2, -19.9], "spread": [5.3, 4.1, 3.4]}}}, "fastest_reaction_by_r²SCAN+rVV10_at_400_C": {"equation": "MoCl₅ → MoCl₄* + Cl*", "doubts": ["Some of these results are doubtful; see the notes after them."], "sort": "scission of its Mo–Cl bond", "bader_charge_of_the_gas's_atoms_at_its_end_e": -2.19, "vibrations": "calculated", "notes_on_the_results": {"doubts": ["No barrier was found on the path to its product, so its rate is an upper limit."]}}, "notes_on_the_results": {"doubts": ["The search for poses also met a reacted state (MoCl₅ → MoCl₃* + Cl* + Cl*) at about -7.7 eV in r²SCAN+rVV10, below the bound molecule and every product on the surface that is given. No path to it is given, so the molecule may be held more firmly than these values and rates suggest."]}}, "fluorinated SiO₂": {"cell": "1.45 nm², 95 atoms before the gas, 1×1 k-points and 570 eV", "whole_molecule": {"held_by": "no bond or hydrogen bond, going by distances", "shortest_distances_Å": {"its Cl to the face's Si": 3.63}, "bader_charge_of_the_bound_molecule_e": 0.04, "binding_energy_eV": {"r²SCAN+rVV10": -0.67, "rev-vdW-DF2": -0.52, "optB88-vdW": -0.83, "HSE06-D3(BJ)": -0.89, "spread": "0.37 eV (55%)"}, "vibrations": "calculated", "desorption": {"log10_prefactor_per_second_at_400_C": 16.9, "log10_rate_constant_per_second": {"r²SCAN+rVV10": [11.8, 13.0, "at once"], "rev-vdW-DF2": ["at once", "at once", "at once"], "optB88-vdW": [10.3, 11.8, 12.7], "HSE06-D3(BJ)": [9.7, 11.4, 12.4]}}}, "fastest_reaction_by_r²SCAN+rVV10_at_400_C": {"equation": "F* + MoCl₅ → Cl* + MoFCl₄", "sort": "a swap of its Cl for the face's F", "lengths_at_its_top_Å": {"F–Si, parting": 1.74, "Mo–F, forming": 2.18, "Cl–Si, forming": 2.43}, "reaction_energy_with_the_by_product_in_the_gas_eV": {"r²SCAN+rVV10": 0.44, "rev-vdW-DF2": 0.42, "optB88-vdW": 0.42, "HSE06-D3(BJ)": 0.43, "spread": "0.02 eV (5%)"}, "desorption_barrier_of_the_by_product_eV": {"r²SCAN+rVV10": 0.26, "rev-vdW-DF2": 0.18, "optB88-vdW": 0.37, "HSE06-D3(BJ)": 0.37, "spread": "0.19 eV (73%)"}, "vibrations": "calculated", "log10_prefactor_per_second_at_400_C": 12.0}, "other_reactions": [{"equation": "MoCl₅ → MoCl₄* + Cl*, opening one of the face's Si–O bonds", "notes_on_the_results": {"doubts": ["At 400 °C its product mostly falls back."]}}, {"equation": "MoCl₅ → MoCl₄* + Cl*"}]}}, "inhibitor_on_the_clean_surfaces": {"Mo(110)": {"cell": "1.12 nm², 64 atoms before the gas, 3×3 k-points and 510 eV", "whole_molecule": {"held_by": "1 bond between its N and the face's Mo", "shortest_distances_Å": {"its N to the face's Mo": 2.45}, "its_most_stretched_bond": "Si–N, by 5%", "bader_charge_of_the_bound_molecule_e": -0.12, "binding_energy_eV": {"r²SCAN+rVV10": -1.33, "rev-vdW-DF2": -1.1, "optB88-vdW": -1.15, "spread": "0.23 eV (17%)"}, "vibrations": "calculated", "desorption": {"log10_prefactor_per_second_at_400_C": 18.3, "log10_rate_constant_per_second": {"r²SCAN+rVV10": [6.1, 8.9, 10.6], "rev-vdW-DF2": [8.4, 10.6, 12.0], "optB88-vdW": [7.9, 10.3, 11.7], "spread": [2.3, 1.7, 1.4]}}}, "fastest_reaction_by_r²SCAN+rVV10_at_400_C": {"equation": "SiMe₃(NMe₂) → C₅H₁₄NSi* + H*, by C–H scission", "doubts": ["Some of these results are doubtful; see the notes after them."], "sort": "scission of one of its C–H bonds", "lengths_at_its_top_Å": {"C–H, parting": 1.43}, "bader_charge_of_the_gas's_atoms_at_its_end_e": -1.11, "vibrations": "calculated", "log10_prefactor_per_second_at_400_C": 12.0, "notes_on_the_results": {"doubts": ["By r²SCAN+rVV10 at 400 °C its H could return within a second, so its rate holds only if that H is carried off.", "Its reaction energy is that of a lower form of the product, to which no way was calculated."]}}, "other_reactions": [{"equation": "SiMe₃(NMe₂) → SiC₄H₁₂N* + CH₃*", "doubts": ["Some of these results are doubtful; see the notes after them."], "notes_on_the_results": {"doubts": ["At 400 °C its product mostly falls back.", "Its reaction energy is that of a lower form of the product, to which no way was calculated."]}}, {"equation": "SiMe₃(NMe₂) → SiMe₃* + NMe₂*", "doubts": ["Some of these results are doubtful; see the notes after them."], "notes_on_the_results": {"doubts": ["No path was found.", "On its path the molecule comes near its periodic image, so the values include that contact."]}}]}, "fluorinated SiO₂": {"cell": "1.45 nm², 95 atoms before the gas, 1×1 k-points and 570 eV", "whole_molecule": {"held_by": "no bond or hydrogen bond, going by distances", "shortest_distances_Å": {"its H to the face's O": 2.51}, "bader_charge_of_the_bound_molecule_e": 0.04, "binding_energy_eV": {"r²SCAN+rVV10": -0.66, "rev-vdW-DF2": -0.58, "optB88-vdW": -0.9, "HSE06-D3(BJ)": -0.76, "ωB97M-V": -0.72, "spread": "0.32 eV (48%)"}, "vibrations": "calculated", "desorption": {"log10_rate_constant_per_second": {"r²SCAN+rVV10": [12.7, "at once", "at once"], "rev-vdW-DF2": ["at once", "at once", "at once"], "optB88-vdW": [10.4, 12.0, 13.0], "HSE06-D3(BJ)": [11.8, 13.1, "at once"], "ωB97M-V": [12.1, "at once", "at once"]}}}, "fastest_reaction_by_r²SCAN+rVV10_at_400_C": {"equation": "SiMe₃(NMe₂) → SiMe₃* + NMe₂*, opening one of the face's Si–O bonds", "doubts": ["Some of these results are doubtful; see the notes after them."], "sort": "scission of its Si–NMe₂ bond", "lengths_at_its_top_Å": {"Si–N, parting": 2.29, "O–Si, parting": 1.99, "Si–O, forming": 1.81, "N–Si, forming": 1.8}, "bader_charge_of_the_gas's_atoms_at_its_end_e": 0.13, "vibrations": "calculated and estimated", "log10_prefactor_per_second_at_400_C": 10.4, "notes_on_the_results": {"doubts": ["Its top has no imaginary vibration among the atoms that were moved, so it's very flat, or needs more of the face to move.", "Its reaction energy is that of a lower form of the product, to which no way was calculated."]}}, "other_reactions": [{"equation": "F* + SiMe₃(NMe₂) → NMe₂* + SiMe₃F", "r²SCAN+rVV10": {"reaction_energy_with_the_by_product_in_the_gas_eV": -0.54}}]}}, "inhibitor_layers": {"Mo(110)": {"form": "a layer of SiC₅H₁₄N from SiMe₃(NMe₂), held by C–Mo and N–Mo bonds (SiMe₃(NMe₂) → SiC₅H₁₄N* + ½ H₂)", "molecules_in_the_cell": 3, "molecules_per_nm2": 2.0, "height_Å": 5.5, "bonds_to_the_face": {"C–Mo": {"for_each_molecule": 2.3, "mean_Å": 2.36}, "N–Mo": {"for_each_molecule": 1.0, "mean_Å": 2.44}}, "share_of_the_face_hidden_from_above": 0.82, "widest_opening_from_above_Å": 1.9, "widest_opening_with_one_missing_Å": 7.2, "energy_of_adding_the_first_eV": {"r²SCAN+rVV10": -1.64, "rev-vdW-DF2": -1.46, "optB88-vdW": -1.42, "spread": "0.22 eV (13%)"}, "loss_by_heat": {"equation": "C₅H₁₄NSi* → CH₂* + C₄H₁₂NSi*", "doubts": ["Only the scission of one of each molecule's Si–C bonds was searched. Its other bonds may part far sooner.", "Some of these results are doubtful; see the notes after them."], "reaction_energy_eV": {"r²SCAN+rVV10": -0.34, "rev-vdW-DF2": -0.27, "optB88-vdW": -0.13, "spread": "0.21 eV (62%)"}, "vibrations": "calculated and estimated", "log10_rate_of_crossing_its_top_per_molecule_per_second": {"r²SCAN+rVV10": [10.1, 10.6, 11.0], "rev-vdW-DF2": [10.3, 10.8, 11.1], "optB88-vdW": [9.4, 10.1, 10.5], "spread": [0.9, 0.7, 0.6]}, "notes_on_the_results": {"doubts": ["By r²SCAN+rVV10 at 400 °C its product mostly falls back, so its rate of crossing is an upper limit on its decomposing by this path.", "In C₅H₁₄NSi* → CH₂* + C₄H₁₂NSi* nothing was followed to the gas. Its products lie where the path ended, which may be far above their lowest places. So the molecule may decompose nearly as fast as it crosses that top."]}}, "loss_by_H₂": {"equation": "C₅H₁₄NSi* + H₂ → SiMe₃(NMe₂) + H*", "doubts": ["Some of these results are doubtful; see the notes after them."], "reaction_energy_with_the_by_product_in_the_gas_eV": {"r²SCAN+rVV10": 0.46, "rev-vdW-DF2": 0.46, "optB88-vdW": 0.58, "spread": "0.12 eV (26%)"}, "vibrations": "calculated", "notes_on_the_results": {"doubts": ["Its path passes through a minimum at -1.47 eV in r²SCAN+rVV10, and its rate includes the wait there, with another state's vibrations standing in for that minimum's.", "This is of H₂'s binding. The bound molecule has a bond far longer than in the gas (H–H, by 25%), so it's only loosely called whole.", "The layer is crowded, in that its weakest molecule gains 0.4 eV less than a lone one in r²SCAN+rVV10. Any one molecule's loss can relieve that, so a fast loss may only thin the layer."]}}}, "fluorinated SiO₂": {"form": "a layer of SiC₃H₉ and C₂H₆N from SiMe₃(NMe₂), held by Si–O bonds, in which each molecule has opened one of the face's own bonds (SiMe₃(NMe₂) → SiC₃H₉* + C₂H₆N*)", "doubts": ["Some of these results are doubtful; see the notes after them."], "molecules_in_the_cell": 1, "molecules_per_nm2": 0.7, "height_Å": 2.3, "bonds_to_the_face_of_its_largest_fragment": {"Si–O": {"for_each_molecule": 1.0, "mean_Å": 1.66}}, "share_of_the_face_hidden_from_above": 0.35, "widest_opening_from_above_Å": 6.2, "energy_of_adding_the_first_eV": {"r²SCAN+rVV10": -2.3, "rev-vdW-DF2": -2.08, "optB88-vdW": -2.43, "HSE06-D3(BJ)": -2.43, "ωB97M-V": -2.37, "spread": "0.35 eV (15%)"}, "notes_on_the_results": {"doubts": ["By r²SCAN+rVV10 this form wouldn't be taken up in 100 s at 100 Pa and then stay for a second, between 100 and 300 °C, so the layer may not form.", "The layer that we call full hides 35% of the face, not counting the face's own groups, and has an opening 6.2 Å wide. One more molecule can be added, and only our criterion on its energy stops the layer there."]}}}, "precursor_on_a_full_layer": {"fluorinated SiO₂": "It wasn't calculated, since this layer isn't shown to stay at any of these temperatures, by any of the methods."}, "precursor_on_a_layer_with_one_molecule_missing": {"Mo(110)": {"note": "These take the layer as given, though r²SCAN+rVV10 doesn't show it to stay at 250 or 400 or 550 °C.", "cell": "1.54 nm², with 130 atoms in the slab and its layer, 2×2 k-points and a cutoff of 510 eV", "not_searched": ["No further reaction was searched, since in the learned potential the precursor reacts freely with the face itself."], "whole_molecule": {"held_by": "bonding of its Mo to the face's Mo and bonding of its Cl to the face's Mo", "shortest_distances_Å": {"its Cl to the face's Mo": 2.45, "its Mo to the face's Mo": 2.63}, "height_of_its_Mo_above_the_undisturbed_layer's_highest_heavy_atom_Å": -2.5, "bader_charge_of_the_bound_molecule_e": -1.97, "binding_energy_eV": {"r²SCAN+rVV10": -7.35, "rev-vdW-DF2": -6.75, "optB88-vdW": -6.74, "spread": "0.61 eV (8%)"}, "vibrations": "estimated", "desorption": {"log10_prefactor_per_second_at_400_C": 18.1, "log10_rate_constant_per_second": {"r²SCAN+rVV10": [-51.4, -35.9, -26.1], "rev-vdW-DF2": [-45.7, -31.4, -22.4], "optB88-vdW": [-45.6, -31.4, -22.4], "spread": [5.8, 4.5, 3.7]}}}, "fastest_reaction_by_r²SCAN+rVV10_at_400_C": {"equation": "MoCl₅ → MoCl₄* + Cl*", "doubts": ["Some of these results are doubtful; see the notes after them."], "sort": "scission of its Mo–Cl bond", "reaction_energy_eV": {"r²SCAN+rVV10": -7.4, "rev-vdW-DF2": -6.86, "optB88-vdW": -6.82, "spread": "0.58 eV (8%)"}, "vibrations": "from the clean face and estimated", "notes_on_the_results": {"doubts": ["No barrier was found on the path to its product, so its rate is an upper limit.", "That nothing hinders its way from the gas is the learned potential's finding alone."]}}, "other_reactions": [{"equation": "MoCl₅ → its products* (Mo–Cl parted)", "doubts": ["Some of these results are doubtful; see the notes after them."], "r²SCAN+rVV10": {"reaction_energy_eV": -7.59}, "notes_on_the_results": {"doubts": ["No barrier was found.", "That nothing hinders its way from the gas is the learned potential's finding alone."]}}]}, "fluorinated SiO₂": "It wasn't calculated, since this layer isn't shown to stay at any of these temperatures, by any of the methods."}, "comparison": {"about": "These are calculated steps on ideal slabs, and no forecast of whether or where a film grows, even where the methods agree. A rule that we built on such steps called 22 of 50 published cases of selective deposition rightly (44%), where always saying “no selectivity” gets 25. What follows comes from the same states as the rates above. The precursor's uptake is how often an empty site gains it for at least a second. Where the bound molecule stays that long, every collision is assumed to count, less any that a calculated saddle before that state turns back. Otherwise it's the collisions times the chance of its likeliest reaction that leaves its central atom there. It has a range where a product can fall back or carry that atom off, or where the whole molecule, if it ignored its neighbours, would fill most sites but leaves within a second, as the further step that uses that state up takes a second or no time. Where r²SCAN+rVV10 has a by-product leave within that second, its calculated exit is the further step, and gives no range. By our own criterion the inhibitor stays where a lone molecule takes the layer's form within 100 s at 100 Pa, and then can't return to the gas within a second. A form that loses an H to a metal, or an acidic one to a bare metallic nitride's N or a metal's adsorbed O (whose hop to the metal is assumed), stays instead unless it's over 0.2 eV uphill in free energy, with that H adsorbed or gone as H₂ at 0.1 Pa, and always where we lack the H's energy. The layer is then taken to be complete, unless heat removes one of its molecules, or takes one over the top of a scission on a metal (other than a β hydrogen's), within a second, which may only thin it, and the precursor then has no rate. Nor has it where a form that wouldn't last crosses such a top, or loses one of two fragments other than H, sooner than it returns to the gas. Otherwise, where no form stays the surface is taken to be clean, though a few molecules may still break there, and where only another form does, whose layer wasn't calculated, the precursor has no rate. A layer is full by our own cut-off on what a further molecule gains, and a missing molecule's site is as it was before the inhibitor came. Further bonds, cross-links and reactions of a molecule's leftover ligands are left out, and only a few sorts of loss were searched. A form that has given off a by-product is assumed not to return, though on a hydroxylated oxide it might, by taking a neighbouring OH's proton.", "the_inhibitor's_fate": {"Mo(110)": {"note": "These leave out a possible way of decomposing, which wasn't searched.", "r²SCAN+rVV10": ["thins or decomposes", "thins or decomposes", "thins or decomposes"], "rev-vdW-DF2": ["thins or decomposes", "thins or decomposes", "thins or decomposes"], "optB88-vdW": ["thins or decomposes", "thins or decomposes", "thins or decomposes"]}, "fluorinated SiO₂": {"r²SCAN+rVV10": ["doesn't stay by the paths that were found", "doesn't stay by the paths that were found", "doesn't stay by the paths that were found"], "rev-vdW-DF2": ["doesn't stay by the paths that were found", "doesn't stay by the paths that were found", "doesn't stay by the paths that were found"], "optB88-vdW": ["doesn't stay by the paths that were found", "doesn't stay by the paths that were found", "doesn't stay by the paths that were found"], "HSE06-D3(BJ)": ["doesn't stay by the paths that were found", "doesn't stay by the paths that were found", "doesn't stay by the paths that were found"], "ωB97M-V": ["doesn't stay by the paths that were found", "doesn't stay by the paths that were found", "doesn't stay by the paths that were found"]}}, "log10_of_the_precursor's_uptake_on_Mo(110)_over_that_on_fluorinated SiO₂": {"without the inhibitor": {"r²SCAN+rVV10": ["10.7 to 13.8", "9.4 to 14.8", "8.6 to 15.4"], "rev-vdW-DF2": ["11.5 to 15.2", "10.1 to 15.8", "9.1 to 16.2"], "optB88-vdW": ["9.8 to 13.0", "8.8 to 14.1", "8.0 to 14.9"], "spread": [2.2, 1.7, 1.3]}}, "at_400_C": {"without the inhibitor": "By r²SCAN+rVV10, on Mo(110) the precursor binds by 6.8 eV and stays, and is assumed to be taken up at every collision, which is an upper limit, as any barrier on its way in is left out. On fluorinated SiO₂ the precursor is taken up by reacting (MoCl₅ → MoCl₄* + Cl*, opening one of the face's Si–O bonds), at under 10^-10 s⁻¹, or at about 10^-5 s⁻¹ if the product of another path (F* + MoCl₅ → Cl* + MoFCl₄), which can fall back or desorb, is used up at once. On fluorinated SiO₂ that reaction may have an easier way than the one that is given, so the rate may be too low. Its calculated uptake is at least tenfold faster on Mo(110) by all 3 methods."}}, "run_times": {"about": "Measured hours of all the calculations that this pair draws on, most of which other records share. A card is a GPU.", "programs": ["dft", "dft", "PET-MAD-S 1.6.0", "simple-dftd3 1.7"], "r²SCAN+rVV10": {"core_hours": 1724.48}, "rev-vdW-DF2": {"core_hours": 122.88}, "optB88-vdW": {"core_hours": 108.85}, "HSE06-D3(BJ)": {"core_hours": 47.0, "card_hours": 0.01}, "ωB97M-V": {"core_hours": 37.0}, "searches, and other runs": {"core_hours": 372.9, "card_hours": 0.19}}}